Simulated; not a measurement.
{"material": "amorphous Al₀.₆Mg₀.₄O₁.₃ on GaN", "family": "amorphous insulators on GaN and silicon carbide", "design": {"channel": "GaN", "host": "Al", "guest": "Mg", "share": 0.4, "nitrogen": 0}, "what": "one cell of amorphous Al₀.₆Mg₀.₄O₁.₃", "formula": "Al34Mg23O74", "method": "Quenched from the melt with the learned potential PET-MAD, which also gave the vibrations, and relaxed with its cell in r²SCAN (our DFT code). The gap with vibrations is from one snapshot, so its difference from the gap at rest is noisy. A gap is at Γ. It passes over one filled level for every 20 anions, and up to as many empty ones that are spread over fewer than ten atoms. The optical permittivity is from r²SCAN in VASP.", "check_against_measurements": {"summary": "Barriers for holes were compared with 18 photoemission values from three groups, mostly of simple oxides on GaN. A change of insulator within one group's values was 0.63 eV off, against 1.03 eV for predicting no change, but among the metal oxides alone it was hardly better than predicting no change. Barriers for electrons failed the same check (1.6 eV off, no better than no change), and oxynitrides, the interface's own dipole and the other properties are unchecked.", "properties": {"barrier for holes": {"bar": "missed, with an error in a change of 0.63 eV, where 0.5 was allowed and predicting no change gives 1.03", "least_change_taken_as_resolved": "0.65 eV"}}, "failed": {"barrier for electrons": "an error in a change of 1.63 eV, against a bar of 0.50 and 1.60 for predicting no change"}}, "known_limit": "Against 12 measured cases on GaN and SiC, ten of this method's conduction edges were within about 0.8 eV, as often high as low. MgO's was about 3 eV too low, and that of an oxide of Al and Ti 1.5 eV too high. So a change in the barrier for electrons between insulators was no better than predicting none.", "caveats": ["By our own rule, a cell is partly crystallised if its cations' strongest Bragg peak is over half a perfect crystal's. Glassy ones have 0.15 to 0.4 of it, and some lie between.", "The hybrid's gaps of these glasses can miss those of real films by about 2 eV either way. Silica's is 9.9 eV against a measured 8.9 (Afanas'ev and Stesmans, 2000), and MgO's barriers on GaN are 2.3 eV for holes and 0.1 for electrons, against a measured 1.2 and 2.8 (Supardan and colleagues, 2019)."], "quench_ps": 14.1, "partly_crystallised": false, "density_g_cm3": 2.774, "optical_permittivity_zz": 2.628, "gap_ev": {"r2scan": 3.892, "hse06": 4.944, "dielectric_dependent_pbe0": 6.946, "dielectric_dependent_pbe0_with_vibrations": 6.434}, "cations": {"Al": {"anions_around": 4.059, "median_bond_angstrom": 1.771}, "Mg": {"anions_around": 4.391, "median_bond_angstrom": 2.005}}, "largest_force_left_ev_angstrom": 0.016, "structure_from_learned_potential": {"lattice_angstrom": [[11.68, 0.0, 0.0], [0.0, 11.68, 0.0], [0.0, 0.0, 11.68]], "sites_fractional": [["Mg", 0.7555, 0.8273, 0.6235], ["O", 0.8871, 0.8756, 0.2794], ["Al", 0.939, 0.4158, 0.6826], ["Mg", 0.7383, 0.9553, 0.8265], ["O", 0.12, 0.1594, 0.2223], ["O", 0.8116, 0.5812, 0.107], ["Al", 0.9915, 0.0477, 0.93], ["O", 0.1892, 0.7397, 0.9127], ["O", 0.2167, 0.5737, 0.0694], ["O", 0.3507, 0.5487, 0.332], ["Mg", 0.7773, 0.5428, 0.5601], ["Mg", 0.8072, 0.0925, 0.0781], ["Al", 0.1124, 0.6331, 0.3696], ["O", 0.4927, 0.7575, 0.7324], ["O", 0.4514, 0.1867, 0.9518], ["O", 0.4102, 0.6145, 0.8764], ["Al", 0.2247, 0.4319, 0.7333], ["Al", 0.2336, 0.2286, 0.1576], ["O", 0.0948, 0.9719, 0.8466], ["O", 0.8603, 0.283, 0.6605], ["Mg", 0.6439, 0.7463, 0.4029], ["Mg", 0.8223, 0.0462, 0.5527], ["Al", 0.6008, 0.2446, 0.9381], ["O", 0.352, 0.7483, 0.0897], ["Mg", 0.3298, 0.5336, 0.499], ["Mg", 0.1962, 0.7293, 0.6232], ["Al", 0.3435, 0.9009, 0.0766], ["O", 0.0266, 0.7051, 0.6688], ["O", 0.7084, 0.393, 0.1887], ["O", 0.0104, 0.4471, 0.0576], ["Al", 0.4539, 0.2257, 0.3181], ["Al", 0.7246, 0.4562, 0.8413], ["O", 0.4569, 0.9048, 0.5446], ["O", 0.1577, 0.5415, 0.4839], ["Al", 0.9458, 0.5954, 0.0435], ["O", 0.6611, 0.1867, 0.8142], ["O", 0.7684, 0.7857, 0.7859], ["O", 0.9091, 0.0881, 0.4191], ["O", 0.3268, 0.938, 0.9318], ["Al", 0.3183, 0.2473, 0.9093], ["O", 0.6907, 0.1567, 0.5231], ["O", 0.8108, 0.3577, 0.9169], ["O", 0.5538, 0.5734, 0.155], ["O", 0.4863, 0.2558, 0.6401], ["O", 0.0694, 0.4254, 0.7716], ["Mg", 0.4678, 0.4605, 0.8824], ["Al", 0.7428, 0.2717, 0.2648], ["Mg", 0.9698, 0.2133, 0.3238], ["O", 0.97, 0.6775, 0.4073], ["O", 0.8285, 0.5174, 0.7326], ["Mg", 0.1645, 0.7464, 0.1246], ["Al", 0.1815, 0.8583, 0.3633], ["Al", 0.5738, 0.4262, 0.1403], ["O", 0.7155, 0.9599, 0.1302], ["Al", 0.2145, 0.878, 0.8525], ["Al", 0.3042, 0.6559, 0.9753], ["Mg", 0.6004, 0.7406, 0.8667], ["O", 0.6564, 0.172, 0.0547], ["O", 0.7005, 0.5959, 0.8902], ["Mg", 0.4236, 0.6595, 0.2277], ["O", 0.3159, 0.3872, 0.8502], ["Mg", 0.8395, 0.3804, 0.0852], ["O", 0.9904, 0.0255, 0.0762], ["O", 0.2821, 0.1653, 0.7893], ["O", 0.2744, 0.8559, 0.7155], ["Al", 0.6789, 0.6536, 0.1265], ["Al", 0.0969, 0.0174, 0.18], ["O", 0.3516, 0.3106, 0.3972], ["O", 0.6741, 0.9444, 0.3798], ["O", 0.2815, 0.1142, 0.5529], ["Al", 0.3474, 0.2061, 0.6587], ["Al", 0.824, 0.6528, 0.8211], ["O", 0.4413, 0.5063, 0.6348], ["Al", 0.1292, 0.4834, 0.154], ["Al", 0.6236, 0.0839, 0.4055], ["O", 0.5932, 0.9298, 0.9018], ["O", 0.9028, 0.8849, 0.5259], ["O", 0.7216, 0.9854, 0.6657], ["O", 0.6716, 0.4073, 0.5562], ["O", 0.4592, 0.03, 0.7196], ["Mg", 0.0875, 0.6352, 0.8082], ["Mg", 0.8299, 0.2103, 0.8235], ["O", 0.207, 0.9211, 0.1382], ["Mg", 0.1324, 0.1132, 0.7662], ["O", 0.4732, 0.1034, 0.4156], ["Al", 0.7682, 0.2924, 0.5302], ["Al", 0.6039, 0.9036, 0.0482], ["O", 0.728, 0.6947, 0.5314], ["Mg", 0.2166, 0.2546, 0.4763], ["Mg", 0.5997, 0.1177, 0.6753], ["O", 0.0831, 0.9601, 0.3231], ["O", 0.4761, 0.3586, 0.2305], ["Al", 0.7434, 0.8911, 0.2561], ["O", 0.5946, 0.4172, 0.7814], ["O", 0.2301, 0.3762, 0.1959], ["Al", 0.5458, 0.3949, 0.6417], ["Al", 0.3461, 0.4125, 0.2852], ["O", 0.934, 0.4675, 0.5404], ["Al", 0.4026, 0.7938, 0.4573], ["Mg", 0.4583, 0.0308, 0.8829], ["Al", 0.3977, 0.6353, 0.7111], ["O", 0.4907, 0.7436, 0.3539], ["O", 0.2069, 0.2461, 0.0086], ["O", 0.0636, 0.5085, 0.291], ["O", 0.6148, 0.1862, 0.291], ["Al", 0.9881, 0.759, 0.535], ["O", 0.3155, 0.9092, 0.394], ["O", 0.8608, 0.2247, 0.1795], ["Al", 0.3728, 0.0178, 0.4829], ["O", 0.3679, 0.1694, 0.2014], ["O", 0.1276, 0.8058, 0.4925], ["O", 0.6231, 0.7576, 0.0365], ["O", 0.4769, 0.9634, 0.1065], ["O", 0.7195, 0.7375, 0.2523], ["Mg", 0.8955, 0.706, 0.2565], ["O", 0.2406, 0.5854, 0.724], ["O", 0.3482, 0.6945, 0.5564], ["O", 0.2515, 0.3293, 0.6265], ["Al", 0.948, 0.9502, 0.3905], ["O", 0.5601, 0.3837, 0.9964], ["O", 0.9489, 0.6346, 0.9006], ["Al", 0.0444, 0.4442, 0.4385], ["O", 0.8187, 0.3033, 0.3904], ["Mg", 0.5087, 0.1284, 0.117], ["O", 0.8438, 0.0529, 0.9066], ["O", 0.0143, 0.1869, 0.86], ["Al", 0.4247, 0.8864, 0.6913], ["Mg", 0.0651, 0.3314, 0.9317], ["O", 0.0126, 0.6868, 0.1371], ["O", 0.0724, 0.3017, 0.4241], ["O", 0.195, 0.7288, 0.2902]]}, "structure_after_r2scan": {"lattice_angstrom": [[11.511, 0.158, -0.02], [0.158, 11.702, -0.06], [-0.02, -0.06, 11.824]], "sites_fractional": [["Mg", 0.7558, 0.8277, 0.6256], ["O", 0.8904, 0.8757, 0.2815], ["Al", 0.9397, 0.4122, 0.6784], ["Mg", 0.7399, 0.9534, 0.8285], ["O", 0.1195, 0.1619, 0.2208], ["O", 0.8084, 0.5734, 0.1003], ["Al", 0.9927, 0.0485, 0.9308], ["O", 0.1889, 0.7421, 0.9128], ["O", 0.2193, 0.5748, 0.0694], ["O", 0.3414, 0.5514, 0.3316], ["Mg", 0.7727, 0.5416, 0.5602], ["Mg", 0.8093, 0.0917, 0.0789], ["Al", 0.121, 0.6297, 0.3665], ["O", 0.4934, 0.7544, 0.7326], ["O", 0.4485, 0.1847, 0.9531], ["O", 0.4096, 0.6149, 0.8755], ["Al", 0.2235, 0.433, 0.7333], ["Al", 0.2317, 0.23, 0.155], ["O", 0.0952, 0.972, 0.845], ["O", 0.862, 0.2798, 0.6576], ["Mg", 0.6484, 0.7517, 0.4013], ["Mg", 0.825, 0.0465, 0.5575], ["Al", 0.5978, 0.2416, 0.9421], ["O", 0.3521, 0.7482, 0.0899], ["Mg", 0.3324, 0.5324, 0.4992], ["Mg", 0.1952, 0.7342, 0.6229], ["Al", 0.3448, 0.8999, 0.0763], ["O", 0.025, 0.7106, 0.6666], ["O", 0.7069, 0.3924, 0.19], ["O", 0.0114, 0.4486, 0.0552], ["Al", 0.4542, 0.2265, 0.3175], ["Al", 0.7265, 0.4547, 0.8403], ["O", 0.4605, 0.9015, 0.5457], ["O", 0.159, 0.5405, 0.4828], ["Al", 0.9434, 0.5949, 0.0394], ["O", 0.6596, 0.1864, 0.8181], ["O", 0.7669, 0.7837, 0.7846], ["O", 0.9112, 0.0901, 0.4256], ["O", 0.3287, 0.9366, 0.933], ["Al", 0.3146, 0.2489, 0.9091], ["O", 0.6905, 0.155, 0.5238], ["O", 0.8164, 0.3579, 0.9167], ["O", 0.5516, 0.574, 0.1554], ["O", 0.487, 0.2537, 0.6432], ["O", 0.0682, 0.4211, 0.7688], ["Mg", 0.4671, 0.4599, 0.8831], ["Al", 0.7426, 0.2717, 0.2652], ["Mg", 0.9706, 0.214, 0.3272], ["O", 0.9752, 0.6764, 0.4065], ["O", 0.8278, 0.5145, 0.731], ["Mg", 0.1621, 0.7496, 0.1248], ["Al", 0.181, 0.8608, 0.3655], ["Al", 0.5704, 0.4261, 0.1408], ["O", 0.7197, 0.9571, 0.128], ["Al", 0.2168, 0.8777, 0.8532], ["Al", 0.3045, 0.6564, 0.9765], ["Mg", 0.5995, 0.7401, 0.868], ["O", 0.6554, 0.1706, 0.0574], ["O", 0.6992, 0.595, 0.8862], ["Mg", 0.4196, 0.6594, 0.2303], ["O", 0.3148, 0.3875, 0.8502], ["Mg", 0.8377, 0.3847, 0.086], ["O", 0.991, 0.0268, 0.0753], ["O", 0.2804, 0.167, 0.7892], ["O", 0.2751, 0.8563, 0.7167], ["Al", 0.6773, 0.6517, 0.1273], ["Al", 0.097, 0.0205, 0.1805], ["O", 0.3517, 0.3146, 0.3971], ["O", 0.674, 0.9435, 0.3761], ["O", 0.2829, 0.1147, 0.5541], ["Al", 0.3467, 0.2059, 0.6607], ["Al", 0.8225, 0.6497, 0.8181], ["O", 0.441, 0.5054, 0.6354], ["Al", 0.1296, 0.4858, 0.1504], ["Al", 0.6248, 0.0845, 0.4055], ["O", 0.5941, 0.9281, 0.9036], ["O", 0.8997, 0.8862, 0.5238], ["O", 0.7257, 0.9874, 0.67], ["O", 0.6694, 0.4053, 0.5578], ["O", 0.4609, 0.0274, 0.7205], ["Mg", 0.0871, 0.6439, 0.8063], ["Mg", 0.8296, 0.2084, 0.8239], ["O", 0.2073, 0.9223, 0.1372], ["Mg", 0.1313, 0.1113, 0.7651], ["O", 0.4721, 0.1026, 0.4138], ["Al", 0.768, 0.2894, 0.5289], ["Al", 0.6066, 0.9019, 0.0477], ["O", 0.7306, 0.6969, 0.5304], ["Mg", 0.2192, 0.2582, 0.4781], ["Mg", 0.6007, 0.1174, 0.6787], ["O", 0.0837, 0.9652, 0.322], ["O", 0.4751, 0.3603, 0.2318], ["Al", 0.7454, 0.8903, 0.2533], ["O", 0.5953, 0.4154, 0.7826], ["O", 0.2303, 0.3769, 0.1926], ["Al", 0.5455, 0.3917, 0.6451], ["Al", 0.3426, 0.4141, 0.2855], ["O", 0.9332, 0.4678, 0.54], ["Al", 0.4041, 0.7911, 0.4599], ["Mg", 0.4568, 0.0301, 0.8816], ["Al", 0.3973, 0.6346, 0.7125], ["O", 0.4921, 0.7374, 0.357], ["O", 0.2029, 0.2466, 0.0075], ["O", 0.0655, 0.5098, 0.2882], ["O", 0.6162, 0.1867, 0.294], ["Al", 0.9872, 0.7591, 0.5322], ["O", 0.3169, 0.9079, 0.3968], ["O", 0.8622, 0.2221, 0.1823], ["Al", 0.3757, 0.0169, 0.4831], ["O", 0.3679, 0.171, 0.2021], ["O", 0.1258, 0.8127, 0.4934], ["O", 0.6243, 0.7559, 0.0367], ["O", 0.478, 0.9615, 0.108], ["O", 0.7232, 0.7368, 0.2502], ["Mg", 0.9021, 0.7067, 0.2587], ["O", 0.2384, 0.5866, 0.7236], ["O", 0.348, 0.6942, 0.5566], ["O", 0.2522, 0.3304, 0.6273], ["Al", 0.9488, 0.9521, 0.3918], ["O", 0.5568, 0.3822, 0.9984], ["O", 0.9487, 0.6338, 0.8984], ["Al", 0.0433, 0.448, 0.4366], ["O", 0.8163, 0.3038, 0.3908], ["Mg", 0.5071, 0.1261, 0.1166], ["O", 0.8435, 0.0521, 0.9075], ["O", 0.0117, 0.1857, 0.8594], ["Al", 0.4266, 0.885, 0.6907], ["Mg", 0.0567, 0.3332, 0.9277], ["O", 0.0102, 0.6856, 0.1328], ["O", 0.0735, 0.305, 0.4221], ["O", 0.1926, 0.7328, 0.2895]]}, "run_times": ["r²SCAN and HSE06 on the channel's crystal in our DFT code (4 atoms): 11 s on 16 vCPUs (Intel Xeon).", "melt, quench and vibrations of the glass with PET-MAD, 6 runs (131 atoms): 1,795 to 3,274 s each on 4 vCPUs (AMD EPYC, Intel Xeon).", "r²SCAN relaxation of the glass in our DFT code, 6 runs (131 atoms): 74 to 202 s each on 16 vCPUs (AMD EPYC, Intel Xeon).", "levels of the glass in our DFT code, once with HSE06 and twice with dielectric-dependent PBE0, 6 runs (131 atoms): 227 to 406 s each on 16 vCPUs (AMD EPYC).", "melt and quench of the insulator on the channel with PET-MAD, 10 runs (308 atoms): 915 to 2,084 s each on 16 vCPUs (AMD EPYC, Intel Xeon).", "r²SCAN relaxation of the stack in our DFT code, 10 runs (398 atoms): 268 to 1,074 s each on 16 vCPUs (AMD EPYC, Intel Xeon)."]}